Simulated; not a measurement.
{"formula": "Ti6TaIn", "space_group": "R-3m", "property": "electric field gradients and quadrupole couplings", "method": {"name": "r²SCAN", "program": "dft", "known_error": "In our tests on 74 crystals, none a known magnet or with a U, 83 quadrupole couplings lay typically 10% from the measured ones, but small ones can be far off, and in four salts with nearly degenerate d orbitals Fe's Mössbauer splittings were mostly 1.6 to 3 times too large."}, "notes": ["The gradients are for atoms at rest. Vzz is the tensor's principal value of largest size. A coupling is the size of eQVzz/h, for the isotope's tabulated quadrupole moment Q (Stone, IAEA, INDC(NDS)-0833, 2021). A site's number counts its element's sites in the structure's order.", "Spin–orbit coupling is left out, which can move the gradients at and beside Ta and In. In our tests it moved some heavy elements' by next to nothing, and Bi's in Bi₂Se₃ by over half.", "The gradients are those of the magnetic state, whose order, uneven filling of the orbitals or slight distortion can give a site a gradient or an asymmetry that the structure's symmetry forbids. Where it makes a site's atoms differ, the largest is given. An NQR line leaves out the hyperfine field of that order, which would split it.", "The remaining notes are on the crystal's structure and ground state.", "r²SCAN can give a metal moments that are too large, or that the real one lacks, and can choose the wrong order."], "caution": "Some of these results are doubtful; see the notes after them.", "values": {"sites": {"Ti1": {"Vzz_1e21_V_per_m2": -1.9, "asymmetry": 0.0, "isotope": "49Ti", "quadrupole_coupling_size_MHz": 11.3, "highest_NQR_line_MHz": 2.43}, "Ti2": {"Vzz_1e21_V_per_m2": -0.19, "asymmetry": 0.0, "isotope": "49Ti", "quadrupole_coupling_size_MHz": 1.13, "highest_NQR_line_MHz": 0.243}, "Ti3": {"Vzz_1e21_V_per_m2": 2.6, "asymmetry": 0.0, "isotope": "49Ti", "quadrupole_coupling_size_MHz": 15.6, "highest_NQR_line_MHz": 3.33}, "Ta": {"Vzz_1e21_V_per_m2": 5.51, "asymmetry": 0.0, "isotope": "181Ta", "quadrupole_coupling_size_MHz": 423, "highest_NQR_line_MHz": 90.6}, "In": {"Vzz_1e21_V_per_m2": 0.72, "asymmetry": 0.0, "Vzz_axis": "along c (towards a neighbouring Ti)", "isotope": "115In", "quadrupole_coupling_size_MHz": 13.5, "highest_NQR_line_MHz": 2.25}}}, "structure": {"cell": {"a": 4.697, "c": 22.816}, "sites": [["Ti", "6c", 0, 0, 0.1208], ["Ti", "6c", 0, 0, 0.2497], ["Ti", "6c", 0, 0, 0.3694], ["Ta", "3a", 0, 0, 0], ["In", "3b", 0, 0, 0.5]], "relaxed_in": "r²SCAN", "starting_structure": "a calculated one from the Alexandria database"}, "ground_state": {"method": "r²SCAN", "program": "dft", "energy_above_hull_meV_per_atom": 39, "magnetic_order": "ferrimagnetic", "kind_of_order_is_decided_in_this_method": false}, "notes_on_the_results": {"notes": ["By Löwdin's projections, In's p orbital along the axis of Vzz holds 1.04 electrons, and the two across it 1.05 each on average. These counts move charge from anions to cations, so they compare only between sites with like neighbours, and to about 0.03 electron. In our tests an imbalance of under 0.2 electron followed the gradient poorly.", "At Ti1, Ti2, Ti3 and Ta, a coarser mesh of k-points may change the gradient by up to a quarter, or by 0.04 × 10²¹ V/m² where it is small.", "The remaining notes are on the crystal's structure and ground state.", "The magnetic order is undecided, since the lowest states are too close to rank with confidence."]}, "run_times": {"this_property": ["r²SCAN single point with electric field gradients, 2 runs (8 atoms, spin-polarised): 37 s (1,372 k-points) and 53 s (2,916 k-points) on 16 vCPUs (Intel Xeon).", "r²SCAN single point (8 atoms, 784 k-points, spin-polarised): 22 s on 16 vCPUs (Intel Xeon).", "Together these used 30 vCPU-minutes."]}}